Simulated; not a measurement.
{"material": "CuZn(110) on TaN(10−11) (ε-TaN structure)", "family": "metal films on conducting carbides and nitrides", "design": {"metal": "CuZn(110)", "substrate": "epsilon-TaN(10-11)"}, "interface": "CuZn(110) on TaN(10−11) (ε-TaN structure)", "metal_structure": "caesium chloride", "model": "A clean film on a clean face, at 0 K. It is strained to a common cell with at least six of its atoms to a layer, and never to a smaller one or a multiple of that, even where the two lattices match, so it usually meets the face at many different sites. The work of adhesion is the work to part them, or twice the metal's surface energy if that is less. The contact angle follows from it by the Young–Dupré equation.", "method": "r²SCAN+rVV10 with PAW at 450 eV, in the DFT code. The learned potential PET-MAD searched for the face's reconstruction and the film's placing, and DFT relaxed the lowest that it found, with the ceramic's lower half held and the film's outer layers rigid. There is no dipole correction. Each material's crystal and surface energy, and an insulator's band edges, were calculated once beforehand, and aren't among this design's timed runs.", "check_against_measurements": {"summary": "The work of adhesion was compared with published wetting, mostly read at second hand (Samsonov 1980, Xiao 1996, Nicholas 1998, Frage 2002, and others). Nearly all is of liquid drops, whose works were divided by 0.78, the median ratio of the liquids' measured tensions to the calculated surface energies. Only six pairs on these crystals were scored, too few for a verdict. Changes between Ag, Cu, Co and Ni on TiN were 0.89 J/m² off, against 1.68 for predicting none. The one change of substrate was 2.7 J/m² off, against a single doubtful angle for Co on ZrN, so the least change is supported only for a change of metal. On TiN and TiC, Ag, Cu, Co and Sn came out 0.5 to 1.2 J/m² too high. Pairs that reacted in the laboratory or were disputed were left out, though some are allowed here, such as Co on TiC. The angle was not scored, and the height is unchecked. Those six are all on the rock salt structure. Two that were found later, Cu on Mo₂C and Ag on Ti₂SnC, were missed by 0.1 and 0.2 J/m². The second was calculated to wet fully, so its value is just twice silver's surface energy. The other structures are unchecked, as are films of Sb, Bi and compounds.", "properties": {"work of adhesion": {"bar": "missed, with an error in a change of 1.30 J/m² where at most 0.45 was allowed, on 4 independent changes where 8 were needed", "least_change_taken_as_resolved": "1.5 J/m²"}}}, "warnings": ["The film is perfectly ordered, and none of its elements is let gather at a face. Its contact angle is only formal."], "work_of_adhesion_J_per_m2": 2.44, "work_to_part_J_per_m2": 2.44, "work_to_part_before_sides_relax_J_per_m2": 2.9, "work_to_part_by_PET_MAD_J_per_m2": 1.92, "given_back_as_sides_relax_J_per_m2": {"film": 0.21, "ceramic": 0.26}, "contact_angle_degrees": 59, "metal_surface_energy_J_per_m2": 1.61, "ceramic_surface_energy_mean_of_both_faces_J_per_m2": 2.94, "first_layer_above_highest_ceramic_atom_angstrom": 1.67, "first_layer_to_nearest_ceramic_atom": {"Cu–N": {"least_angstrom": 1.95, "mean_angstrom": 2.59, "film_atoms": 7, "film_atoms_near_the_least": 3, "near_means_within_angstrom": 0.35}, "Cu–Ta": {"least_angstrom": 2.58, "mean_angstrom": 2.81, "film_atoms": 7, "film_atoms_near_the_least": 6, "near_means_within_angstrom": 0.35}, "Zn–N": {"least_angstrom": 2.23, "mean_angstrom": 2.73, "film_atoms": 7, "film_atoms_near_the_least": 2, "near_means_within_angstrom": 0.35}, "Zn–Ta": {"least_angstrom": 2.69, "mean_angstrom": 2.88, "film_atoms": 7, "film_atoms_near_the_least": 6, "near_means_within_angstrom": 0.35}}, "in_the_top_angstrom_of_a_cell_of_the_bare_face": "2 N and 2 Ta", "area_angstrom2": 83.3, "film_principal_strains": [0.0404, -0.0425], "angle_as_laid_between_film_shortest_in_plane_bond_and_face_shortest_repeat_degrees": 0.0, "k_mesh": [5, 2, 1], "crystals": ["TaN is indexed in P-62m, with a = 5.189 Å, c = 2.904 Å, as DFT relaxed it. It started from the Crystallography Open Database's entry 2106407, which PET-MAD relaxed first.", "CuZn is indexed in Pm-3m, with a = 2.906 Å, as DFT relaxed it. It started from the Crystallography Open Database's entry 9008814, which PET-MAD relaxed first."], "structure_relaxed_by_PET_MAD": {"cell_angstrom": [[-2.264, 4.669, 0.0], [-15.575, -4.669, 0.0], [0.0, 0.0, 28.08]], "elements": ["N", "N", "N", "Ta", "Ta", "Ta", "Ta", "Ta", "Ta", "N", "N", "N", "Ta", "Ta", "Ta", "N", "N", "N", "N", "N", "N", "Ta", "Ta", "Ta", "Ta", "Ta", "Ta", "N", "N", "N", "Ta", "Ta", "Ta", "N", "N", "N", "N", "N", "N", "Ta", "Ta", "Ta", "Ta", "Ta", "Ta", "N", "N", "N", "Ta", "Ta", "Ta", "N", "N", "N", "N", "N", "N", "Ta", "Ta", "Ta", "Ta", "Ta", "Ta", "N", "N", "N", "Ta", "Ta", "Ta", "N", "N", "N", "Zn", "Zn", "Zn", "Zn", "Zn", "Zn", "Zn", "Cu", "Cu", "Cu", "Cu", "Cu", "Cu", "Cu", "Zn", "Zn", "Zn", "Zn", "Zn", "Zn", "Zn", "Cu", "Cu", "Cu", "Cu", "Cu", "Cu", "Cu", "Zn", "Zn", "Zn", "Zn", "Zn", "Zn", "Zn", "Cu", "Cu", "Cu", "Cu", "Cu", "Cu", "Cu", "Zn", "Zn", "Zn", "Zn", "Zn", "Zn", "Zn", "Cu", "Cu", "Cu", "Cu", "Cu", "Cu", "Cu"], "positions_angstrom": [[-6.091, 1.719, 5.5], [-12.038, 1.719, 5.5], [-15.72, -2.95, 5.5], [-2.03, 1.857, 6.058], [-7.976, 1.857, 6.058], [-11.659, -2.812, 6.058], [-5.187, 3.248, 6.386], [-8.869, -1.421, 6.386], [-14.816, -1.421, 6.386], [-3.667, 0.445, 6.328], [-9.614, 0.445, 6.328], [-15.56, 0.445, 6.328], [-5.731, 0.069, 6.712], [-11.678, 0.069, 6.712], [-15.36, -4.6, 6.712], [-3.363, 3.021, 7.314], [-7.045, -1.648, 7.314], [-12.992, -1.648, 7.314], [-1.449, 1.048, 7.854], [-7.396, 1.048, 7.854], [-13.342, 1.048, 7.854], [-3.547, 1.164, 8.384], [-9.494, 1.164, 8.384], [-13.176, -3.505, 8.384], [-6.516, 2.621, 8.793], [-10.199, -2.048, 8.793], [-16.145, -2.048, 8.793], [-5.149, -0.227, 8.791], [-11.096, -0.227, 8.791], [-17.042, -0.227, 8.791], [-3.542, 4.046, 9.193], [-7.224, -0.623, 9.193], [-13.171, -0.623, 9.193], [-4.741, 2.336, 9.752], [-8.424, -2.334, 9.752], [-14.37, -2.334, 9.752], [-2.872, 0.374, 10.292], [-8.817, 0.376, 10.293], [-14.763, 0.375, 10.296], [-4.961, 0.479, 10.86], [-10.906, 0.479, 10.851], [-14.585, -4.186, 10.86], [-1.989, 1.923, 11.262], [-7.942, 1.921, 11.271], [-11.621, -2.753, 11.268], [-2.864, 3.743, 11.255], [-6.548, -0.928, 11.264], [-12.496, -0.935, 11.242], [-4.967, 3.362, 11.648], [-8.648, -1.305, 11.642], [-14.59, -1.306, 11.644], [-6.175, 1.659, 12.217], [-12.109, 1.659, 12.195], [-15.795, -3.005, 12.204], [-4.27, -0.273, 12.767], [-10.231, -0.274, 12.76], [-16.153, -0.25, 12.784], [-2.736, 4.451, 13.316], [-6.431, -0.222, 13.334], [-12.375, -0.234, 13.289], [-3.349, 1.306, 13.725], [-9.355, 1.288, 13.785], [-12.976, -3.388, 13.824], [-4.294, 3.061, 13.622], [-7.989, -1.606, 13.624], [-13.909, -1.623, 13.625], [-6.384, 2.719, 14.119], [-10.062, -1.963, 14.054], [-15.962, -1.94, 14.076], [-1.511, 1.06, 14.578], [-7.533, 1.054, 14.522], [-13.394, 0.999, 14.624], [-14.965, -0.406, 16.333], [-13.642, 2.195, 16.46], [-19.179, -2.101, 16.358], [-18.612, 1.782, 16.583], [-24.168, -1.704, 16.366], [-22.778, 0.398, 15.904], [-27.72, -0.195, 16.224], [-16.182, 1.913, 16.421], [-12.356, -0.134, 16.113], [-20.344, 0.105, 16.051], [-17.376, -0.441, 16.016], [-25.273, 0.652, 16.438], [-21.638, -1.816, 16.698], [-26.546, -2.478, 16.406], [-16.703, 0.532, 18.454], [-15.309, 3.288, 18.348], [-21.349, -0.096, 18.47], [-20.035, 2.338, 18.54], [-26.032, -0.969, 18.386], [-22.764, -2.715, 18.598], [-27.448, -3.573, 18.437], [-14.306, 0.886, 18.458], [-28.458, -1.18, 18.519], [-18.977, -0.179, 18.163], [-17.675, 2.954, 18.536], [-23.744, -0.207, 18.357], [-20.254, -2.507, 18.599], [-25.033, -3.407, 18.259], [-14.857, -0.483, 20.525], [-13.603, 2.185, 20.525], [-19.631, -1.15, 20.525], [-18.376, 1.518, 20.525], [-24.404, -1.817, 20.525], [-23.15, 0.851, 20.525], [-27.923, 0.184, 20.525], [-15.989, 1.852, 20.525], [-12.471, -0.149, 20.525], [-20.763, 1.185, 20.525], [-17.244, -0.816, 20.525], [-25.536, 0.518, 20.525], [-22.018, -1.483, 20.525], [-26.791, -2.15, 20.525], [-16.617, 0.518, 22.58], [-15.362, 3.186, 22.58], [-21.39, -0.149, 22.58], [-20.136, 2.519, 22.58], [-26.164, -0.816, 22.58], [-22.645, -2.817, 22.58], [-27.419, -3.484, 22.58], [-14.23, 0.851, 22.58], [-28.551, -1.15, 22.58], [-19.004, 0.184, 22.58], [-17.749, 2.852, 22.58], [-23.777, -0.483, 22.58], [-20.258, -2.484, 22.58], [-25.032, -3.151, 22.58]]}, "structure_relaxed_by_DFT": {"cell_angstrom": [[-2.264, 4.669, 0.0], [-15.575, -4.669, 0.0], [0.0, 0.0, 28.08]], "elements": ["N", "N", "N", "Ta", "Ta", "Ta", "Ta", "Ta", "Ta", "N", "N", "N", "Ta", "Ta", "Ta", "N", "N", "N", "N", "N", "N", "Ta", "Ta", "Ta", "Ta", "Ta", "Ta", "N", "N", "N", "Ta", "Ta", "Ta", "N", "N", "N", "N", "N", "N", "Ta", "Ta", "Ta", "Ta", "Ta", "Ta", "N", "N", "N", "Ta", "Ta", "Ta", "N", "N", "N", "N", "N", "N", "Ta", "Ta", "Ta", "Ta", "Ta", "Ta", "N", "N", "N", "Ta", "Ta", "Ta", "N", "N", "N", "Zn", "Zn", "Zn", "Zn", "Zn", "Zn", "Zn", "Cu", "Cu", "Cu", "Cu", "Cu", "Cu", "Cu", "Zn", "Zn", "Zn", "Zn", "Zn", "Zn", "Zn", "Cu", "Cu", "Cu", "Cu", "Cu", "Cu", "Cu", "Zn", "Zn", "Zn", "Zn", "Zn", "Zn", "Zn", "Cu", "Cu", "Cu", "Cu", "Cu", "Cu", "Cu", "Zn", "Zn", "Zn", "Zn", "Zn", "Zn", "Zn", "Cu", "Cu", "Cu", "Cu", "Cu", "Cu", "Cu"], "positions_angstrom": [[-6.091, 1.719, 5.5], [-12.038, 1.719, 5.5], [-15.72, -2.95, 5.5], [-2.03, 1.857, 6.058], [-7.976, 1.857, 6.058], [-11.659, -2.812, 6.058], [-5.187, 3.248, 6.386], [-8.869, -1.421, 6.386], [-14.816, -1.421, 6.386], [-3.667, 0.445, 6.328], [-9.614, 0.445, 6.328], [-15.56, 0.445, 6.328], [-5.731, 0.069, 6.712], [-11.678, 0.069, 6.712], [-15.36, -4.6, 6.712], [-3.363, 3.021, 7.314], [-7.045, -1.648, 7.314], [-12.992, -1.648, 7.314], [-1.449, 1.048, 7.854], [-7.396, 1.048, 7.854], [-13.342, 1.048, 7.854], [-3.547, 1.164, 8.384], [-9.494, 1.164, 8.384], [-13.176, -3.505, 8.384], [-6.516, 2.621, 8.793], [-10.199, -2.048, 8.793], [-16.145, -2.048, 8.793], [-5.149, -0.227, 8.791], [-11.096, -0.227, 8.791], [-17.042, -0.227, 8.791], [-3.542, 4.046, 9.193], [-7.224, -0.623, 9.193], [-13.171, -0.623, 9.193], [-4.741, 2.336, 9.752], [-8.424, -2.334, 9.752], [-14.37, -2.334, 9.752], [-2.873, 0.361, 10.272], [-8.82, 0.364, 10.282], [-14.768, 0.368, 10.287], [-4.96, 0.467, 10.841], [-10.908, 0.472, 10.837], [-14.594, -4.193, 10.843], [-1.988, 1.921, 11.229], [-7.93, 1.916, 11.238], [-11.615, -2.755, 11.251], [-2.882, 3.748, 11.224], [-6.563, -0.929, 11.227], [-12.511, -0.93, 11.221], [-4.973, 3.349, 11.629], [-8.655, -1.312, 11.634], [-14.6, -1.307, 11.64], [-6.16, 1.627, 12.186], [-12.1, 1.632, 12.181], [-15.794, -3.029, 12.178], [-4.276, -0.325, 12.726], [-10.234, -0.292, 12.73], [-16.172, -0.274, 12.751], [-2.751, 4.439, 13.282], [-6.425, -0.248, 13.294], [-12.375, -0.247, 13.272], [-3.383, 1.278, 13.662], [-9.347, 1.272, 13.751], [-12.992, -3.406, 13.782], [-4.298, 3.054, 13.581], [-7.99, -1.608, 13.594], [-13.921, -1.623, 13.596], [-6.371, 2.673, 14.088], [-10.053, -1.982, 14.042], [-15.98, -1.965, 14.048], [-1.556, 1.037, 14.51], [-7.507, 1.009, 14.457], [-13.392, 0.974, 14.597], [-14.945, -0.439, 16.301], [-13.667, 2.235, 16.412], [-19.156, -1.991, 16.283], [-18.585, 1.798, 16.555], [-24.189, -1.661, 16.303], [-22.825, 0.501, 15.878], [-27.742, -0.142, 16.169], [-16.17, 1.884, 16.363], [-12.384, -0.107, 16.103], [-20.386, 0.2, 16.033], [-17.34, -0.39, 15.913], [-25.339, 0.695, 16.383], [-21.646, -1.773, 16.638], [-26.556, -2.454, 16.361], [-16.696, 0.508, 18.389], [-15.306, 3.282, 18.28], [-21.352, -0.082, 18.41], [-20.042, 2.365, 18.467], [-26.038, -0.92, 18.316], [-22.763, -2.71, 18.52], [-27.462, -3.547, 18.378], [-14.308, 0.878, 18.382], [-28.462, -1.147, 18.446], [-18.981, -0.132, 18.111], [-17.662, 2.935, 18.51], [-23.734, -0.208, 18.276], [-20.25, -2.496, 18.516], [-25.049, -3.341, 18.224], [-14.854, -0.477, 20.448], [-13.599, 2.191, 20.448], [-19.627, -1.144, 20.448], [-18.372, 1.524, 20.448], [-24.401, -1.811, 20.448], [-23.146, 0.857, 20.448], [-27.919, 0.19, 20.448], [-15.986, 1.858, 20.448], [-12.467, -0.143, 20.448], [-20.759, 1.191, 20.448], [-17.24, -0.81, 20.448], [-25.532, 0.524, 20.448], [-22.014, -1.477, 20.448], [-26.787, -2.144, 20.448], [-16.613, 0.524, 22.503], [-15.358, 3.192, 22.503], [-21.386, -0.143, 22.503], [-20.132, 2.525, 22.503], [-26.16, -0.81, 22.503], [-22.641, -2.811, 22.503], [-27.415, -3.478, 22.503], [-14.226, 0.857, 22.503], [-28.547, -1.144, 22.503], [-19.0, 0.19, 22.503], [-17.745, 2.858, 22.503], [-23.773, -0.477, 22.503], [-20.254, -2.478, 22.503], [-25.028, -3.145, 22.503]]}, "run_times": ["search of a film's placings with PET-MAD (128 atoms): 130 s on 16 vCPUs (AMD EPYC).", "r²SCAN+rVV10 relaxation of a slab, 5 runs (56 to 128 atoms): 46 to 368 s each on 16 vCPUs (AMD EPYC)."]}